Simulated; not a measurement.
{"formula": "NiMnFeSe3", "space_group": "P2_1/m", "property": "magnetic ground state among collinear orders", "method": {"name": "r²SCAN+rVV10", "program": "dft", "known_error": "On metals of V to Ni other than oxides and halides in our tests, it told rightly whether a magnet has a net moment or is an antiferromagnet in 82 of 96, made strong magnets' net moments 14% too large on average, and gave moments to 13 of 22 that have no magnetic order. Its competing phases and elements may have used any of our builds. Put on one zero, their energies agreed within 0.13 meV per atom in nine of ten, but about one magnetic run in fifty ended in another state."}, "notes": ["The moments are spins alone, and a site's is that within a sphere whose radius is about 0.4 of its atom's shortest bond.", "A label such as Se1 counts that element's sites, in the structure's order.", "Plain r²SCAN's moments in the antiferromagnetic metals that we tested were about right where the measured ones are large, but 1 to 2 μB too high where those are about 2 μB or less. Plain r²SCAN also gives moments, small or large, to many metals that have no magnetic order.", "Without a U, r²SCAN+rVV10 can turn an insulating sulfide or selenide with moments into a metal, as r²SCAN did GaV₄S₈ in our tests, though most such metals had no gap in HSE06 either."], "caution": "Some of these results are doubtful; see the notes after them.", "structure": {"cell": {"a": 6.847, "b": 3.658, "c": 9.673, "beta": 102.36}, "sites": [["Ni", "2e", 0.0529, 0.25, 0.4253], ["Mn", "2e", 0.2178, 0.25, 0.7007], ["Fe", "2e", 0.5902, 0.25, 0.0853], ["Se", "2e", 0.5779, 0.25, 0.8256], ["Se", "2e", 0.7328, 0.25, 0.4975], ["Se", "2e", 0.9446, 0.25, 0.1757]], "relaxed_in": "r²SCAN+rVV10", "starting_structure": "a calculated one from the Open Quantum Materials Database"}, "values": {"magnetic_order": "antiferromagnetic", "kind_of_order_is_decided_in_this_method": true, "net_moment_μB_per_formula_unit": 0.0, "site_moments_μB": {"Ni": [0.74, -0.74], "Mn": [3.81, -3.81], "Fe": [3.14, -3.14], "Se1": [0.11, -0.11], "Se2": [0.13, -0.13], "Se3": [0.1, -0.1]}, "list_of_orders": [{"order": "the ground state's order (spins opposed in none of the Fe–Fe pairs at 2.58 Å, all of the Fe–Mn pairs at 3.04 Å, none of the Mn–Mn pairs at 4.65 Å and all at 6.13 Å)", "energy_meV_per_magnetic_atom": -103}, {"order": "Fe opposed to Mn (spins opposed in none of the Fe–Fe pairs at 2.58 Å, all of the Fe–Mn pairs at 3.04 Å, none of the Mn–Mn pairs at 4.65 Å and none at 6.13 Å)", "energy_meV_per_magnetic_atom": -100}, {"order": "spins opposed in all of the Fe–Fe pairs at 2.58 Å, all of the Fe–Mn pairs at 3.04 Å, none of the Mn–Mn pairs at 4.65 Å and all at 6.13 Å", "energy_meV_per_magnetic_atom": -68}, {"order": "parallel spins on Mn and Fe with Ni opposed", "energy_meV_per_magnetic_atom": 0}]}, "ground_state": {"method": "r²SCAN+rVV10", "program": "dft", "energy_above_hull_meV_per_atom": 87}, "notes_on_the_results": {"notes": ["By their coarse meshes of k-points, the list's energies can be several meV off.", "Spins are parallel out to 2.59 Å, and opposed in all of the Mn–Ni pairs at 2.66 Å and in all at 2.70 Å.", "This is the lowest state found from 43 collinear starts. The list's distances and energies, per Ni or Mn or Fe atom, are from rougher runs with fewer k-points, on the structure relaxed from parallel spins. With the two compared states relaxed and with the full k-points, this state lies 134 meV per Ni or Mn or Fe atom below the state whose large Mn and Fe spins are parallel. The list leaves out further states, from −67 up."]}}